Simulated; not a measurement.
{"material": "amorphous SiO₂/largely crystalline HfO₂ with an oxide layer of 50% Ga and 50% Sn, at 3.6×10¹⁴ cations/cm²", "family": "thinner and thicker dipole layers between amorphous silica and largely crystalline hafnia", "design": {"dopant": "Sn", "codopant": "Ga", "share": 50, "cations": 4}, "added_cations_1e14_per_cm2": {"Ga": 1.81, "Sn": 1.81}, "method": "Learned potentials made this structure. NEP89 quenched the two films, and PET-MAD relaxed them, and then, with every mass set to 25 u, melted the middle of the stack at 5000 K, held it at 3200 K for 4.5 ps, cooled it to 1400 K in 9 ps and then to 100 K, and relaxed it. r²SCAN at 500 eV (PAW, Γ point, dipole correction) then relaxed it for up to 12 steps, towards 0.12 eV/Å. Atoms tagged 0 stayed where the potentials put them, and those tagged 2 moved as one body. The undoped stacks' and crystalline oxides' values were calculated beforehand in the DFT code, with the same PAW files. A threshold shift is the vacuum step of a blank, which is the same stack with a layer of HfO₂, less this stack's. The blank's layer has as many cations as this one. What HSE06 adds to the blank is taken from a blank with eight. No cell was tested for whether bonds still join the silica to the hafnia.", "check_against_measurements": "At this dose the method failed its check. With La, Al and Y, mean shifts from the blank were 0.165 V off, where predicting no shift gives 0.166, though the three came out in the measured order. From the stack with no layer, which wasn't the check's zero, they were 0.05 V off. The measured values were interpolated or scaled from other doses, and the other elements and quantities are unchecked at this one. No measured shift was compared for Ga. No measured shift was compared for Sn.", "limits": "There is no silicon channel, gate metal or fixed charge, and the layer was put at the interface by hand. The potentials have no explicit long-range electrostatics. PET-MAD's energies favour large dipoles more than r²SCAN's do, so it probably exaggerates differences between layers. The slab's free faces can set its gap. The melt's height is fixed by an assumed volume for each oxide, which the added thickness mostly repeats.", "note": "This is one small glass. Its step scatters from glass to glass by 0.6 to 1.2 V, depending on the layer, so only the mean of many is a prediction. A state's shares are as the DFT code divides it among the atoms, and another division would give other shares.", "zero_of_the_shifts": "The blank only adds HfO₂ to HfO₂, which should shift nothing, yet its vacuum step lies 0.21 ± 0.05 V from that of the stack with no layer, for an unknown cause. So the zero of these shifts is unsure by about that much, and those from the blank were mostly more negative than the measured ones.", "threshold_shift_of_all_cells_V": {"mean": 0.028, "standard_error": 0.079, "cells": 119, "mean_from_the_stack_with_no_layer": 0.277}, "r2SCAN": {"vacuum_step_hafnia_less_silica_eV": -1.565, "slab_gap_eV": 3.676, "highest_filled_state_shares": {"O": 0.94, "Si": 0.0, "Hf": 0.05, "Ga": 0.0, "Sn": 0.0}, "lowest_empty_state_shares": {"O": 0.58, "Si": 0.03, "Hf": 0.13, "Ga": 0.04, "Sn": 0.23}, "threshold_shift_V": -0.301, "largest_force_left_eV_per_angstrom": 0.125, "dopants": {"Ga": {"effective_coordination_number": 3.86, "oxygen_bond_angstrom": 1.838, "share_of_its_oxygens_on_Si": 0.0, "share_of_its_oxygens_on_Hf": 1.0}, "Sn": {"effective_coordination_number": 5.13, "oxygen_bond_angstrom": 2.026, "share_of_its_oxygens_on_Si": 0.2, "share_of_its_oxygens_on_Hf": 0.9}}, "Si_O_Si_bridges": 45, "oxygens_on_one_Si": 6, "O_O_bonds": 0}, "structure_from_the_learned_potentials": {"cell_angstrom": [10.5, 10.5, 28.0], "elements": "O Si O O Si Si O O O O O Si O Si O Si O O Si O O O O Si Si O Si O Si O Si O O O Si Si O O Si O O O Si O Si O Si Si Si O O O Si Si O O O Si O O O O O O O Si O O O O O O O O O Hf Hf O O O O O O O O Hf O O O O O O O Hf O O O O O O Hf Hf O O O O Hf O Hf Hf O O O Hf Hf O O O O Hf O O O Hf O Hf O O O Hf Hf Hf O Hf O Hf O Hf Hf Hf Hf O O Hf O O Ga Ga O O O O Sn O Sn", "tags": "10000011001001100010110110111100101010111001000100110000111000100000101021221112222212211222121221111221111112211112122111212222222222111122111111111111111", "positions_angstrom": [[8.34, 9.499, 9.754], [5.124, 1.172, 6.339], [5.323, 3.706, 8.677], [8.865, 1.651, 6.042], [7.66, 2.62, 6.56], [10.136, 1.412, 7.012], [7.87, 1.485, 12.29], [3.213, 0.662, 10.517], [8.237, 4.099, 6.308], [4.528, 6.225, 8.683], [0.175, 8.47, 12.389], [8.641, 9.618, 8.169], [7.549, 8.554, 5.317], [1.897, 1.282, 11.287], [2.3, 2.712, 11.923], [0.167, 6.698, 8.703], [8.772, 8.165, 7.467], [3.753, 8.69, 9.144], [2.797, 9.932, 9.502], [9.89, 0.076, 7.89], [0.723, 4.031, 10.294], [5.327, 1.48, 12.996], [0.75, 8.021, 7.907], [9.754, 7.359, 11.652], [1.589, 9.152, 11.995], [2.434, 0.303, 8.202], [7.251, 8.778, 10.744], [8.171, 7.812, 11.718], [2.132, 4.142, 11.09], [3.292, 4.253, 10.004], [5.025, 7.752, 8.727], [9.002, 6.321, 5.498], [6.082, 1.727, 10.388], [10.246, 2.674, 8.04], [8.346, 3.041, 12.106], [6.013, 2.256, 8.874], [8.89, 3.07, 10.531], [3.163, 4.462, 7.279], [10.303, 2.809, 9.74], [2.332, 5.291, 12.179], [6.432, 9.884, 11.62], [3.552, 1.296, 5.958], [1.809, 5.321, 6.977], [2.888, 8.384, 12.502], [9.44, 5.14, 6.526], [1.423, 5.681, 8.53], [2.34, 0.419, 6.593], [9.881, 5.039, 13.658], [8.935, 7.883, 5.858], [7.305, 10.165, 7.444], [1.58, 9.267, 10.358], [0.744, 4.909, 14.502], [4.047, 4.688, 8.671], [1.264, 8.144, 6.357], [5.156, 1.198, 7.977], [0.493, 4.634, 6.257], [6.206, 7.949, 9.829], [6.37, 1.012, 11.832], [7.048, 3.886, 12.668], [9.471, 5.82, 8.004], [0.996, 1.225, 6.187], [10.416, 8.448, 5.454], [9.538, 3.532, 13.103], [2.024, 6.709, 6.111], [6.22, 2.295, 5.848], [6.49, 9.203, 6.396], [7.465, 2.416, 8.165], [5.609, 8.139, 7.251], [10.19, 7.19, 10.119], [2.268, 9.375, 6.07], [0.593, 1.485, 10.321], [5.518, 10.246, 5.661], [4.42, 4.994, 22.633], [3.791, 9.947, 14.636], [6.905, 10.243, 20.865], [8.38, 3.244, 22.252], [9.398, 3.452, 18.539], [5.548, 1.325, 19.028], [7.436, 2.008, 15.334], [1.655, 3.24, 20.867], [4.422, 8.492, 22.63], [6.902, 3.244, 20.87], [9.627, 3.252, 20.665], [4.423, 1.493, 22.63], [9.996, 5.918, 12.286], [5.79, 4.994, 21.16], [4.38, 10.245, 20.673], [0.55, 6.934, 17.083], [0.634, 10.175, 17.193], [1.655, 6.74, 20.869], [1.98, 1.488, 22.68], [9.675, 1.495, 22.619], [8.328, 1.667, 18.336], [0.541, 4.991, 21.152], [6.077, 3.261, 17.485], [7.234, 8.494, 22.681], [1.98, 4.988, 22.682], [0.335, 1.692, 18.763], [5.577, 8.508, 19.033], [5.519, 5.046, 19.104], [4.285, 8.167, 13.903], [0.544, 8.489, 21.149], [4.376, 6.746, 20.674], [0.31, 4.909, 19.033], [3.145, 1.409, 18.289], [1.618, 0.242, 12.524], [4.388, 3.218, 18.56], [8.756, 5.904, 14.458], [4.307, 10.168, 18.591], [0.545, 1.49, 21.149], [7.235, 1.492, 22.68], [8.008, 7.011, 17.45], [3.242, 4.783, 18.081], [6.709, 1.303, 16.994], [3.522, 1.378, 14.513], [1.98, 8.491, 22.68], [4.946, 1.818, 15.76], [6.904, 6.743, 20.87], [1.657, 10.241, 20.864], [6.08, 3.071, 14.362], [6.354, 4.887, 15.277], [5.541, 6.953, 12.813], [9.673, 4.996, 22.626], [9.516, 10.472, 18.496], [9.675, 8.492, 22.621], [8.381, 6.742, 22.253], [4.375, 3.249, 20.675], [9.628, 6.744, 20.664], [7.233, 4.993, 22.683], [3.126, 3.239, 22.259], [8.381, 10.242, 22.25], [5.792, 1.493, 21.158], [9.631, 10.244, 20.664], [3.127, 10.239, 22.256], [10.445, 8.525, 19.055], [7.001, 5.099, 17.4], [3.363, 6.732, 14.843], [4.1, 6.521, 18.543], [3.127, 6.739, 22.259], [5.793, 8.494, 21.158], [9.702, 6.545, 18.496], [8.183, 4.986, 19.108], [5.423, 6.677, 17.134], [2.657, 5.073, 14.098], [8.774, 4.227, 16.866], [6.358, 8.083, 15.034], [1.278, 8.466, 17.582], [1.575, 1.312, 17.328], [5.445, 10.079, 16.967], [1.989, 1.806, 15.671], [3.94, 3.557, 14.167], [3.01, 8.461, 18.225], [6.917, 6.374, 14.037], [7.982, 9.885, 17.357], [6.602, 8.388, 17.035]]}, "structure_after_r2SCAN": {"cell_angstrom": [10.5, 10.5, 28.0], "elements": "O Si O O Si Si O O O O O Si O Si O Si O O Si O O O O Si Si O Si O Si O Si O O O Si Si O O Si O O O Si O Si O Si Si Si O O O Si Si O O O Si O O O O O O O Si O O O O O O O O O Hf Hf O O O O O O O O Hf O O O O O O O Hf O O O O O O Hf Hf O O O O Hf O Hf Hf O O O Hf Hf O O O O Hf O O O Hf O Hf O O O Hf Hf Hf O Hf O Hf O Hf Hf Hf Hf O O Hf O O Ga Ga O O O O Sn O Sn", "tags": "10000011001001100010110110111100101010111001000100110000111000100000101021221112222212211222121221111221111112211112122111212222222222111122111111111111111", "positions_angstrom": [[8.357, 9.472, 9.761], [5.124, 1.172, 6.339], [5.323, 3.706, 8.677], [8.865, 1.651, 6.042], [7.66, 2.62, 6.56], [10.136, 1.412, 7.012], [7.818, 1.492, 12.176], [3.21, 0.6, 10.508], [8.237, 4.099, 6.308], [4.528, 6.225, 8.683], [0.102, 8.465, 12.357], [8.641, 9.618, 8.169], [7.549, 8.554, 5.317], [1.868, 1.21, 11.229], [2.336, 2.595, 11.908], [0.167, 6.698, 8.703], [8.772, 8.165, 7.467], [3.753, 8.69, 9.144], [2.774, 9.903, 9.476], [9.89, 0.076, 7.89], [0.779, 3.977, 10.328], [5.234, 1.408, 12.847], [0.75, 8.021, 7.907], [9.746, 7.293, 11.64], [1.536, 9.076, 11.918], [2.434, 0.303, 8.202], [7.269, 8.723, 10.718], [8.133, 7.68, 11.68], [2.184, 4.084, 11.155], [3.311, 4.286, 10.039], [5.025, 7.752, 8.727], [9.002, 6.321, 5.498], [6.045, 1.668, 10.348], [10.246, 2.674, 8.04], [8.284, 3.039, 11.988], [6.013, 2.256, 8.874], [8.879, 3.1, 10.447], [3.163, 4.462, 7.279], [10.32, 2.81, 9.726], [2.349, 5.127, 12.35], [6.45, 9.812, 11.612], [3.552, 1.296, 5.958], [1.809, 5.321, 6.977], [2.794, 8.201, 12.312], [9.44, 5.14, 6.526], [1.423, 5.681, 8.53], [2.34, 0.419, 6.593], [9.847, 4.958, 13.566], [8.935, 7.883, 5.858], [7.305, 10.165, 7.444], [1.504, 9.284, 10.292], [0.648, 4.729, 14.454], [4.047, 4.688, 8.671], [1.264, 8.144, 6.357], [5.156, 1.198, 7.977], [0.493, 4.634, 6.257], [6.217, 7.92, 9.806], [6.348, 0.938, 11.761], [6.976, 3.927, 12.487], [9.471, 5.82, 8.004], [0.996, 1.225, 6.187], [10.416, 8.448, 5.454], [9.458, 3.47, 13.011], [2.024, 6.709, 6.111], [6.22, 2.295, 5.848], [6.49, 9.203, 6.396], [7.465, 2.416, 8.165], [5.609, 8.139, 7.251], [10.171, 7.198, 10.102], [2.268, 9.375, 6.07], [0.551, 1.45, 10.311], [5.518, 10.246, 5.661], [4.347, 4.493, 21.998], [3.758, 9.803, 14.279], [6.831, 9.742, 20.231], [8.306, 2.742, 21.618], [9.309, 3.003, 17.985], [5.515, 0.9, 18.372], [7.252, 1.505, 14.838], [1.581, 2.739, 20.232], [4.349, 7.991, 21.995], [6.828, 2.743, 20.235], [9.554, 2.75, 20.03], [4.349, 0.992, 21.995], [10.1, 5.851, 12.212], [5.716, 4.493, 20.525], [4.306, 9.744, 20.038], [0.7, 6.438, 16.499], [0.638, 9.727, 16.576], [1.581, 6.238, 20.234], [1.907, 0.987, 22.045], [9.601, 0.994, 21.984], [8.356, 1.192, 17.727], [0.468, 4.489, 20.517], [6.303, 2.879, 16.856], [7.161, 7.993, 22.046], [1.906, 4.486, 22.047], [0.278, 1.175, 18.247], [5.58, 8.141, 18.439], [5.342, 4.517, 18.454], [4.254, 7.941, 13.654], [0.471, 7.988, 20.515], [4.303, 6.244, 20.04], [0.316, 4.359, 18.435], [3.062, 0.916, 17.77], [1.639, 0.164, 12.488], [4.412, 2.679, 17.659], [8.654, 5.867, 14.197], [4.222, 9.702, 17.986], [0.471, 0.988, 20.514], [7.162, 0.991, 22.045], [7.969, 6.684, 17.126], [3.273, 4.301, 17.034], [6.725, 0.781, 16.539], [3.346, 1.186, 14.123], [1.907, 7.99, 22.046], [4.654, 1.641, 15.691], [6.83, 6.242, 20.236], [1.584, 9.739, 20.229], [5.92, 2.857, 14.301], [6.379, 4.691, 14.941], [5.32, 6.646, 12.464], [9.6, 4.494, 21.991], [9.53, 9.954, 17.905], [9.601, 7.99, 21.986], [8.307, 6.24, 21.619], [4.301, 2.747, 20.04], [9.554, 6.243, 20.03], [7.159, 4.492, 22.048], [3.052, 2.738, 21.624], [8.307, 9.74, 21.616], [5.718, 0.991, 20.524], [9.557, 9.742, 20.03], [3.054, 9.738, 21.621], [10.442, 8.039, 18.4], [6.956, 4.819, 16.999], [3.315, 6.651, 14.787], [3.955, 5.995, 17.876], [3.053, 6.238, 21.624], [5.719, 7.992, 20.523], [9.753, 5.967, 17.776], [8.058, 4.417, 18.677], [5.413, 6.3, 16.677], [2.587, 4.885, 14.294], [8.975, 4.274, 16.476], [6.304, 7.735, 14.57], [1.285, 8.037, 16.974], [1.5, 0.889, 16.832], [5.408, 9.65, 16.382], [1.792, 1.597, 15.233], [3.877, 3.375, 14.077], [2.989, 8.002, 17.676], [6.834, 6.017, 13.489], [7.98, 9.454, 16.764], [6.578, 7.993, 16.544]]}, "run_times": ["melt and quench of 2 cells with the learned potential PET-MAD, 64 runs (155 atoms): 1,915 to 4,981 s each on 4 vCPUs (AMD EPYC, Intel Xeon).", "r²SCAN relaxation, 128 runs (155 atoms): 108 to 999 s each on 16 vCPUs (AMD EPYC, Intel Xeon).", "HSE06 single point, 4 runs (155 atoms): 549 to 798 s each on 16 vCPUs (AMD EPYC, Intel Xeon)."]}